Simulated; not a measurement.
{"formula": "MgPdPtIn", "space_group": "F-43m", "property": "plasma frequency and Fermi velocity", "method": {"name": "r²SCAN", "program": "The DFT code and BoltzTraP2 26.3.1", "known_error": "In our tests on 28 metals, its plasma frequencies missed the measured ones by 13% in the median and were mostly too high, most of all in the magnets Fe and FeSn, at 1.7 and 2.6 times the measured."}, "notes": ["BoltzTraP2 interpolated the bands from 120 irreducible k-points. The sums over the Fermi surface are at 300 K, without spin–orbit coupling. The plasma frequency is Drude's, unscreened. All electrons are taken to have one mean free path λ, which isn't calculated. Correlations that make electrons heavier are left out."], "structure": {"cell": {"a": 6.428}, "sites": [["Mg", "4a", 0, 0, 0], ["Pd", "4c", 0.25, 0.25, 0.25], ["Pt", "4d", 0.75, 0.75, 0.75], ["In", "4b", 0.5, 0.5, 0.5]], "relaxed_in": "r²SCAN", "starting_structure": "a calculated one from the Alexandria database"}, "values": {"plasma_frequency_eV": 7.63, "rms_fermi_velocity_1e5_m_per_s": 10.3, "resistivity_times_mean_free_path_1e-16_ohm_m2": 8.84}, "ground_state": {"method": "r²SCAN", "program": "dft", "energy_above_hull_meV_per_atom": 7, "magnetic_order": "none"}, "notes_on_the_results": {"notes": ["On their own k-mesh, these sums have 0.35 states per eV and atom at the Fermi level."]}, "run_times": {"this_property": ["r²SCAN single point with band energies, 3 runs (4 atoms, 9×9×9 k-mesh): from 7 s (bands at 47 k-points) to 18 s (bands at 320 k-points) on 4 vCPUs (AMD EPYC), summing to 34 s.", "BoltzTraP2, band interpolation and Boltzmann transport, 2 runs (4 atoms, 3 bands): 8 s (47 irreducible k-points) and 9 s (120 irreducible k-points) on 4 vCPUs (Intel Xeon).", "Together these used 3.4 vCPU-minutes."]}}